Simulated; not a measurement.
{"formula": "Hf2TiPd4P4", "space_group": "Pm", "property": "electric field gradients and quadrupole couplings", "method": {"name": "r²SCAN", "program": "dft", "known_error": "In our tests on 74 crystals, 83 quadrupole couplings of various elements lay typically 10% from the measured ones, and within 25% four times in five, though small ones can be far off."}, "notes": ["The gradients are for atoms at rest. Vzz is the tensor's principal value of largest size. A coupling is the size of eQVzz/h, for the isotope's tabulated quadrupole moment Q (Stone, IAEA, INDC(NDS)-0833, 2021). A site's number counts its element's sites in the structure's order.", "Spin–orbit coupling is left out, which can move the gradients at and beside Hf. In our tests it moved some heavy elements' by next to nothing, and Bi's in Bi₂Se₃ by over half."], "caution": "Some of these results are doubtful; see the notes after them.", "values": {"sites": {"Hf1": {"Vzz_1e21_V_per_m2": -7.31, "asymmetry": 0.24, "isotope": "177Hf", "quadrupole_coupling_size_MHz": 595, "highest_NQR_line_MHz": 127}, "Hf2": {"Vzz_1e21_V_per_m2": 10.5, "asymmetry": 0.68, "isotope": "177Hf", "quadrupole_coupling_size_MHz": 853, "highest_NQR_line_MHz": 174}, "Ti": {"Vzz_1e21_V_per_m2": -1.96, "asymmetry": 0.02, "Vzz_axis": "towards a neighbouring P", "isotope": "49Ti", "quadrupole_coupling_size_MHz": 11.7, "highest_NQR_line_MHz": 2.5}, "Pd1": {"Vzz_1e21_V_per_m2": null}, "Pd2": {"Vzz_1e21_V_per_m2": null}, "Pd3": {"Vzz_1e21_V_per_m2": null}, "Pd4": {"Vzz_1e21_V_per_m2": null}, "P1": {"Vzz_1e21_V_per_m2": 5.55, "asymmetry": 0.93}, "P2": {"Vzz_1e21_V_per_m2": 1.07, "asymmetry": 0.16}, "P3": {"Vzz_1e21_V_per_m2": 2.27, "asymmetry": 0.08}, "P4": {"Vzz_1e21_V_per_m2": 4.71, "asymmetry": 0.01}}}, "structure": {"cell": {"a": 6.364, "b": 3.747, "c": 7.43, "beta": 91.13}, "sites": [["Hf", "1a", 0, 0, 0], ["Hf", "1b", 0.0768, 0.5, 0.3714], ["Ti", "1a", 0.501, 0, 0.859], ["Pd", "1a", 0.3953, 0, 0.257], ["Pd", "1a", 0.8874, 0, 0.6236], ["Pd", "1b", 0.1815, 0.5, 0.7448], ["Pd", "1b", 0.6823, 0.5, 0.124], ["P", "1a", 0.312, 0, 0.5682], ["P", "1a", 0.794, 0, 0.309], ["P", "1b", 0.2929, 0.5, 0.0563], ["P", "1b", 0.7648, 0.5, 0.8076]], "relaxed_in": "r²SCAN", "starting_structure": "a calculated one from the Open Quantum Materials Database"}, "ground_state": {"method": "r²SCAN", "program": "dft", "energy_above_hull_meV_per_atom": 19, "magnetic_order": "none"}, "notes_on_the_results": {"notes": ["In 10²¹ V/m², Vzz comes out as −4.09 (asymmetry 0.38) at Pd1, −5.05 (asymmetry 0.14) at Pd2, +3.55 (asymmetry 0.29) at Pd3 and +1.59 (asymmetry 0.75) at Pd4. That isn't given as a value, since it's what is left of large parts that cancel, on which our codes have disagreed.", "At Hf1, Hf2, P1, P2, P3 and P4, a coarser mesh of k-points may change the gradient by up to a quarter, or by 0.04 × 10²¹ V/m² where it is small.", "Where the asymmetry is near 1, Vzz's sign and axis say little."]}, "run_times": {"this_property": ["r²SCAN single point with electric field gradients, 2 runs (11 atoms): 22 s (480 k-points) and 49 s (1,008 k-points) on 16 vCPUs (AMD EPYC)."]}}